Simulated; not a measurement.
{"formula": "RhCu6Au2", "space_group": "P6/mmm", "property": "relaxed structure and formation energy", "method": {"name": "r²SCAN", "program": "dft", "known_error": "On alloys and other crystals with few anions or none in our tests, it missed measured formation enthalpies by 0.05 eV per atom and volumes by 1.5% on average. Its competing phases and elements may have used any of our builds. Put on one zero, their energies agreed within 0.13 meV per atom in nine of ten, but about one magnetic run in fifty ended in another state."}, "notes": ["A learned potential took the relaxation's first steps, and DFT finished it. No distortion of lower symmetry was looked for, except any that an order of spins or orbitals brings, so the crystal may be unstable against one.", "The values with spin–orbit coupling rest on a further run, with no atom moved and the spins started along c. All the others leave it out.", "The hull is built from a list of measured and predicted phases of these elements, in the same method. Most of those were relaxed by a learned potential and then loosely by DFT, which in a few left the potential's cell as it was.", "In our tests the cohesive energies of 22 transition metals missed by 0.4 eV per atom on average, and a compound carries its elements' errors in proportion.", "The states at the Fermi level are averaged over about 0.1 eV.", "The formation energy is relative to fcc Rh, fcc Cu and fcc Au.", "Our list of phases has no other structure of this formula, so none was compared.", "The magnetic orders were compared without spin–orbit coupling, which is strong on Rh, and can change which is lowest."], "caution": "Some of these results are doubtful; see the notes after them.", "structure": {"cell": {"a": 7.219, "c": 2.642}, "sites": [["Rh", "1a", 0, 0, 0], ["Cu", "6k", 0.3287, 0, 0.5], ["Au", "2c", "1/3", "2/3", 0]], "relaxed_in": "r²SCAN", "before_relaxation": {"source": "a calculated one from the Alexandria database", "space_group": "P6/mmm", "cell": {"a": 7.332, "c": 2.671}, "sites": [["Rh", "1a", 0, 0, 0], ["Cu", "6k", 0.3286, 0, 0.5], ["Au", "2c", "1/3", "2/3", 0]]}}, "values": {"formation_energy_eV_per_atom": 0.047, "energy_above_hull_meV_per_atom": 84, "cohesive_energy_eV_per_atom": 3.91, "band_gap_eV": 0.0, "states_at_fermi_level_per_eV_per_atom": 0.39, "unenhanced_sommerfeld_coefficient_mJ_per_K2_per_mol_of_atoms": 0.93, "density_g_per_cm3": 12.23, "volume_Å3_per_atom": 13.25, "magnetic_order": "antiferromagnetic", "kind_of_order_is_decided_in_this_method": false, "net_moment_μB_per_formula_unit": 0.0, "formation_energy_with_spin_orbit_eV_per_atom": 0.037, "band_gap_with_spin_orbit_eV": 0.0, "states_at_fermi_level_with_spin_orbit_per_eV_per_atom": 0.41, "dimensions_of_bonding": 3, "is_polar": false, "nearest_neighbours_Å": {"Cu–Cu": 2.37, "Au–Au": 2.64, "Rh–Rh": 2.64}, "neighbours": {"Rh": "2 Rh at 2.64 Å and 12 Cu at 2.72 Å", "Cu": "5 Cu (2 at 2.37, 1 at 2.47 and 2 at 2.64 Å), 2 Rh at 2.72 Å and 4 Au at 2.76 Å", "Au": "2 Au at 2.64 Å and 12 Cu at 2.76 Å"}, "lowest_mixture_of_other_formulas": [{"formula": "Cu3Au", "space_group": "Pm-3m", "share_of_atoms": 0.889, "formation_energy_eV_per_atom": -0.041, "structure_is_from": "the Materials Project"}, {"formula": "Rh", "share_of_atoms": 0.111}], "energy_above_that_mixture_meV_per_atom": 84}, "notes_on_the_results": {"notes": ["The magnetic order is undecided, since the lowest states are too close to rank with confidence. DFT often gives a metal weak moments that the real one lacks, so this one's may not be real."]}, "run_times": {"relaxation_and_ground_state": ["The learned potential PET-MAD, first guess at the structure, which DFT may not use (9 atoms): 14 s on 4 vCPUs (AMD EPYC).", "r²SCAN single point, 10 runs (9 atoms): from 10 s (325 k-points, light settings) to 31 s (768 k-points, spin-polarised, light settings) on 4 vCPUs, summing to 3.3 min.", "r²SCAN single point, 2 runs (18 atoms, spin-polarised): 25 s (234 k-points, light settings) and 29 s (456 k-points) on 16 vCPUs (AMD EPYC).", "r²SCAN relaxation, 4 runs (spin-polarised, 4 steps): from 10 s (9 atoms, 350 k-points) to 64 s (18 atoms, 456 k-points) on 16 vCPUs (AMD EPYC), summing to 99 s.", "r²SCAN single point, 3 runs (spin-polarised, light settings): from 41 s (18 atoms, 324 k-points) to 5.7 min (36 atoms, 192 k-points) on 16 vCPUs, summing to 7.3 min.", "r²SCAN single point (18 atoms, 175 k-points, spin-polarised, light settings): 66 s on 4 vCPUs (Intel Xeon).", "r²SCAN single point with band energies (18 atoms, 456 k-points, bands at 190 k-points, spin-polarised): 2.4 min on 16 vCPUs (Intel Xeon).", "r²SCAN single point with density of states (18 atoms, 88 k-points, 704-point k-mesh for the density of states, spin-polarised): 28 s on 16 vCPUs (AMD EPYC).", "r²SCAN+SOC single point with density of states (18 atoms, 88 k-points, 704-point k-mesh for the density of states): 2.1 min on 16 vCPUs (AMD EPYC).", "Together these used 4.3 vCPU-hours."]}}